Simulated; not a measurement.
{"formula": "Cu2AlCrO4", "space_group": "P-3m1", "property": "magnetic ordering temperature, exchange couplings and magnons", "method": {"name": "r²SCAN linear response, with a classical Monte Carlo", "program": "The DFT code and UppASD 6.0.2"}, "notes": ["These values belong to the calculated collinear order, which may well not be the real one, and another order would have others.", "The spins are turned slightly, with all the electrons free to relax, and the energy is mapped on E = −Σ J e·e over pairs of unit vectors, so a positive J favours parallel spins.", "The response leaves out the U with which the crystal was relaxed.", "The model leaves out anisotropy, which can hold a collinear order against a small gain.", "The Curie–Weiss temperature is much rougher than an ordering temperature, and can have the wrong sign where couplings compete.", "A coupling's neighbours are the number of such pairs that an atom of its first site has, on average.", "With the same couplings, quantum spins S would have mean-field and Curie–Weiss temperatures (S + 1)/S times as large as these classical ones.", "The remaining notes are on the crystal's structure and ground state.", "r²SCAN binds monovalent Cu in oxides too weakly against divalent Cu and the metal, by about 0.1 eV for each Cu atom in our test against measurement. So it makes Cu₂O unstable against CuO and Cu, though the real one is stable.", "In our tests on oxides, the gap in r²SCAN with a U missed measured ones by 0.5 eV on average, and was about as often too wide as too narrow.", "r²SCAN+U can choose the wrong magnetic order, or give one to a crystal that really has none."], "caution": "Some of these results are doubtful; see the notes after them.", "values": {"neel_temperature_K": null, "mean_field_temperature_K": null, "curie_weiss_temperature_K": -261, "model_keeps_the_order": false, "magnon_bandwidth_meV": null, "mean_spins_with_what_they_induce_μB": {"Cr": 2.92}, "chief_couplings": [{"pair": "Cr–Cr", "distance_Å": 2.9, "neighbours": 4, "spins": "opposed", "J_meV": -13.7}, {"pair": "Cr–Cr", "distance_Å": 2.9, "neighbours": 2, "spins": "parallel", "J_meV": -6.3}, {"pair": "Cr–Cr", "distance_Å": 5.02, "neighbours": 4, "spins": "half opposed", "J_meV": 0.21}, {"pair": "Cr–Cr", "distance_Å": 5.02, "neighbours": 2, "spins": "parallel", "J_meV": 0.14}, {"pair": "Cr–Cr", "distance_Å": 5.8, "neighbours": 6, "spins": "67% opposed", "J_meV": -0.2}]}, "structure": {"cell": {"a": 2.9, "c": 11.388}, "sites": [["Cu", "2d", "1/3", "2/3", 0.2467], ["Al", "1a", 0, 0, 0], ["Cr", "1b", 0, 0, 0.5], ["O", "2d", "1/3", "2/3", 0.0833], ["O", "2d", "1/3", "2/3", 0.4082]], "relaxed_in": "r²SCAN+U (U = 1 eV on Cr)", "starting_structure": "a calculated one from the Open Quantum Materials Database"}, "ground_state": {"method": "r²SCAN+U", "program": "dft", "energy_above_hull_meV_per_atom": 9, "magnetic_order": "antiferromagnetic"}, "notes_on_the_results": {"notes": ["In this calculation it is an insulator.", "All of one atom's couplings add up to: Cr +42.9 meV. In such a sum each counts as positive where it favours this order. The model fades them out between 7 and 14 Å, and each sum is of the faded ones, though the chief couplings are given whole. Pairs that the crystal's symmetry relates have different couplings in this order, which no Heisenberg model on a rigid lattice would give. One cause may be that the order strains the cell, so that the pairs' lengths differ from those listed by up to 0.04 Å. The couplings are therefore averaged for all but the magnons, and then add up to: Cr +23.2 meV. In the model, parallel spins lie 45 meV per spin above this order, with the structure held.", "Cooled in UppASD, the model ends in a spiral or canted state, 6.1 meV per spin below this order. That gain is 34.6% of the cooled state's energy. In that state the Cr–Cr pairs at 2.90 Å that are parallel in this order have a mean cosine of −0.50, and the Cr–Cr pairs at 2.90 Å that are opposed in this order have a mean cosine of −0.50.", "In a classical Monte Carlo (UppASD) the cooled state orders at 46 K, against 137 K in mean field. Since that state isn't the collinear order that was calculated, neither of its temperatures is given as a value. Couplings from small turns may not hold so far from the calculated order, so they suggest only that turning some spins would lower it. In one direction its order has next to no stiffness, since its layers or chains are hardly coupled or since couplings cancel, and a lone layer or chain of such spins never quite orders. So the Monte Carlo's figure is only an estimate: the temperature at which the order spreads across the finite sample that was simulated, or across one of its layers. Whether and where the real crystal orders would depend on its anisotropy and on quantum fluctuations, which are left out.", "The response is on a k-mesh of 60 points, with a smearing of 0.05 eV.", "For Cr, Mn, Fe and Ni, r²SCAN's couplings are usually too strong (judging by Alaei et al., arXiv:2504.15764). Classical spins order too low, which partly hides that in the temperature.", "The remaining notes are on the crystal's structure and ground state.", "A non-collinear magnetic order, of which none was calculated, is likely to be lower.", "In its magnetic order, a distortion strains the crystal by up to 0.2% and shifts atoms by up to 0.02 Å, which is averaged out in the structure that is given."]}, "run_times": {"this_property": ["r²SCAN single point (32 atoms, 48 k-points, spin-polarised, light settings): 10 s on 16 vCPUs (AMD EPYC).", "r²SCAN single point with exchange couplings (32 atoms, 60 k-points, spin-polarised): 1.9 min on 16 vCPUs (Intel Xeon).", "UppASD, classical Heisenberg Monte Carlo temperature scan with the model's ground state and spin waves (4 spins and 292 couplings per cell, supercells of some thousands of spins): 4.8 min on 2 vCPUs (AMD EPYC).", "Together these used 42 vCPU-minutes."]}}